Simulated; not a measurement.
{"formula": "Cu2HgSiS4", "space_group": "Pmn2_1", "property": "point defect", "of": {"defect": "P on Si's site"}, "method": {"name": "r²SCAN supercell at one k-point, searched from several starting structures in PBEsol, corrected for its size, and set against HSE06's band edges", "program": "VASP 6.6.1, with our DFT code for the band edges and the permittivity, and pydefect 0.10.1 for the correction", "known_error": "Twenty donors' levels were 0.15 eV from measured ones on average, but the seven deeper than 0.1 eV were 0.4 off and the worst 1.4; formation energies were 0.5 eV off for Schottky and Frenkel pairs, nearly all in halides, and a like calculation of neutral oxygen vacancies was 0.8 eV off."}, "notes": ["Charges from +1 to −3 were calculated, in a supercell of 64 atoms whose images lie 11.8 Å apart. There, at one mean-value k-point, away from Γ, VASP relaxed 16 defect structures with PBEsol, and then, with r²SCAN, the best at each charge that the defect held. A relaxation stops, often at its first step in the second functional, once it is predicted to gain under 4 meV more in the first or 8 meV in the second, and that gain is counted. One that runs out of steps may have up to 50 meV left. The size correction (after Kumagai and Oba) uses a static permittivity of 10.2 to 15.0 by axis.", "A DX centre isn't ruled out, since the search has missed that deep state of charge −1 in other such donors. Only the nearest neighbours are listed, so longer bonds may be left out.", "The remaining notes are on the crystal's structure and ground state.", "r²SCAN puts Cu's and Ag's filled d levels too high, so such a compound's gap is typically 0.6 to 1.1 eV too narrow, and can close."], "caution": "Some of these results are doubtful; see the notes after them.", "structure": {"cell": {"a": 7.609, "b": 6.447, "c": 6.266}, "sites": [["Cu", "4b", 0.2489, 0.1734, 0], ["Hg", "2a", 0, 0.3478, 0.4948], ["Si", "2a", 0, 0.6813, 0.0055], ["S", "2a", 0, 0.3576, 0.0893], ["S", "2a", 0, 0.7116, 0.6647], ["S", "4b", 0.2228, 0.8407, 0.1362]], "relaxed_in": "r²SCAN", "starting_structure": "a calculated one from the Materials Project"}, "values": {"host_band_gap_eV": 1.64, "stable_charges": [1, 0], "further_charges_may_be_stable": true, "transition_levels": [{"charges": "+1/0", "above_valence_band_eV": 1.62, "below_conduction_band_eV": 0.02, "kind": "shallow donor"}], "formation_energy_with_fermi_level_at_valence_band_top_eV": {"+1": -0.3, "0": 1.32, "-1": 2.98}, "formation_energy_with_fermi_level_in_mid_gap_eV": 0.52, "growth_for_these_energies": {"favours_the_defect": "most", "chemical_potentials_from_elements_at_0_K_eV": {"P": -0.09, "Si": -1.41}, "in_equilibrium_with": ["solid HgS from the Materials Project", "solid SiS₂ from the Materials Project", "solid Cu₃SiS₄ from Alexandria", "solid Cu₂P₇ from the Materials Project"]}}, "ground_state": {"method": "r²SCAN", "program": "our DFT code", "energy_above_hull_meV_per_atom": 0, "magnetic_order": "none"}, "notes_on_the_results": {"notes": ["Aligned by the mean electrostatic potential, HSE06's valence-band top lies 0.72 eV below r²SCAN's, and its conduction-band bottom 0.17 eV above r²SCAN's, whose gap is 0.75 eV with the supercell's settings. These values leave out spin–orbit coupling, which hardly changes the ground state's gap. Unless it is said below, a deep level stays put while those edges move, so its depth changes by that edge's shift.", "The level (+1/0) is shallow: no deeper state of its electron was found by a search that began in PBEsol, and a hydrogen-like model with a calculated band mass of 0.22 free-electron masses binds it by roughly 0.02 eV. No negative state was found to be stable in the gap (though −1 misses by only 0.03 eV).", "At a charge of +1, it has 4 S at 2.10 Å, where Si had 4 S at 2.15 Å.", "At a charge of −1 it or the atoms near it can rearrange, but the best such structure that was found misses being stable by 0.03 eV where it comes nearest: it has 3 S at 2.20 Å, where Si had 4 S at 2.15 Å.", "With the Fermi level at the valence-band top, the formation energy is 5.28 eV at a charge of −2 and 7.49 eV at −3. By these runs those charges are never stable, and in a larger cell the defect may not keep them.", "With the Fermi level less than 0.30 eV above the valence-band top its energy is below zero, so it would form until it had pushed the Fermi level back."]}, "run_times": {"this_property": ["Our DFT code, r²SCAN single point (16 atoms, 36 k-points): 13 s on 4 vCPUs (AMD EPYC).", "Our DFT code, HSE06 single point with band energies (16 atoms, 54 k-points, bands at 2 k-points): 2.4 min on 16 vCPUs (AMD EPYC).", "Our DFT code, r²SCAN single point with band energies (16 atoms, 64 k-points, bands at 4 k-points): 13 s on 4 vCPUs (AMD EPYC).", "Our DFT code, r²SCAN DFPT Γ-point phonons, permittivity and Born charges with their ground state (16 atoms, 120 k-points, 504-point k-mesh for the density and further k-points of its own for the field's response): 3.1 min on 16 vCPUs (AMD EPYC).", "pydefect, finite-size charge corrections, 20 runs: 2 to 3 s each on 4 vCPUs (Intel Xeon), summing to 44 s.", "Its runs, timed or not, include those on the perfect crystal, and any on an element, but not those behind its hull of competing phases."]}}